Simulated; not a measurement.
{"formula": "Mg2Pd3Ga2", "space_group": "C2/m", "property": "relaxed structure and formation energy", "method": {"name": "r²SCAN", "program": "dft", "known_error": "On alloys and other crystals with few anions or none in our tests, it missed measured formation enthalpies by 0.05 eV per atom and volumes by 1.5% on average. Its competing phases and elements may have used any of our builds. Put on one zero, their energies agreed within 0.13 meV per atom in nine of ten, but about one magnetic run in fifty ended in another state."}, "notes": ["A learned potential took the relaxation's first steps, and DFT finished it. No distortion of lower symmetry was looked for, except any that an order of spins or orbitals brings, so the crystal may be unstable against one.", "The hull is built from a list of measured and predicted phases of these elements, in the same method. Most of those were relaxed by a learned potential and then loosely by DFT, which in a few left the potential's cell as it was.", "In our tests the cohesive energies of 22 transition metals missed by 0.4 eV per atom on average, and a compound carries its elements' errors in proportion.", "The states at the Fermi level are averaged over about 0.1 eV.", "A label such as Pd1 counts that element's sites, in the structure's order.", "The formation energy is relative to hcp Mg, fcc Pd (ferromagnetic in r²SCAN, unlike the real metal; the moments lower that metal by about 10 meV per Pd atom) and α-Ga."], "values": {"formation_energy_eV_per_atom": -0.639, "energy_above_hull_meV_per_atom": 21, "cohesive_energy_eV_per_atom": 3.7, "band_gap_eV": 0.0, "states_at_fermi_level_per_eV_per_atom": 0.27, "unenhanced_sommerfeld_coefficient_mJ_per_K2_per_mol_of_atoms": 0.63, "density_g_per_cm3": 7.34, "volume_Å3_per_atom": 16.38, "magnetic_order": "none", "dimensions_of_bonding": 3, "is_polar": false, "nearest_neighbours_Å": {"Pd–Ga": 2.49, "Mg–Pd": 2.65}, "neighbours": {"Mg": "7 Pd (3 at 2.65, 3 at 2.73 and 1 at 2.75 Å) and 3 Ga at 3.00 Å", "Pd1": "2 Ga at 2.59 Å, 6 Mg at 2.73 Å and 6 Pd at 3.09 Å", "Pd2": "4 Ga (1 at 2.49, 2 at 2.67 and 1 at 2.68 Å), 4 Mg (3 at 2.65 and 1 at 2.75 Å) and 3 Pd at 3.09 Å", "Ga": "5 Pd at 2.49 to 2.68 Å, 3 Mg at 3.00 Å and 3 Ga (1 at 3.01 and 2 at 3.05 Å)"}, "shortest_distances_of_other_pairs_Å": {"Mg–Mg": 3.23}, "lowest_mixture_of_other_formulas": [{"formula": "MgPd2Ga", "space_group": "Fm-3m", "share_of_atoms": 0.571, "formation_energy_eV_per_atom": -0.71, "structure_is_from": "the Materials Project"}, {"formula": "MgPdGa", "space_group": "Pnma", "share_of_atoms": 0.429, "formation_energy_eV_per_atom": -0.594, "structure_is_by_analogy": true}], "energy_above_that_mixture_meV_per_atom": 21}, "structure": {"cell": {"a": 7.632, "b": 4.398, "c": 7.28, "beta": 110.15}, "sites": [["Mg", "4i", 0.3813, 0, 0.146], ["Pd", "2a", 0, 0, 0], ["Pd", "4i", 0.2492, 0, 0.7433], ["Ga", "4i", 0.1245, 0, 0.3789]], "relaxed_in": "r²SCAN", "before_relaxation": {"source": "a calculated one from the Alexandria database", "space_group": "C2/m", "cell": {"a": 7.695, "b": 4.456, "c": 7.44, "beta": 112.23}, "sites": [["Mg", "4i", 0.3869, 0, 0.1452], ["Pd", "2a", 0, 0, 0], ["Pd", "4i", 0.2372, 0, 0.7426], ["Ga", "4i", 0.1388, 0, 0.3786]]}}, "notes_on_the_results": {"notes": ["The crystal's structure is within 0.1 Å of space group R-3m.", "No lower state came from starting with parallel spins."]}, "run_times": {"relaxation_and_ground_state": ["The learned potential PET-MAD, first guess at the structure, which DFT may not use (7 atoms): 13 s on 4 vCPUs (Intel Xeon).", "r²SCAN single point, 4 runs (7 atoms): from 7 s (288 k-points, light settings) to 15 s (288 k-points, spin-polarised, light settings) on 4 vCPUs (AMD EPYC), summing to 41 s.", "r²SCAN relaxation, 3 runs (7 atoms): from 9 s (375 k-points, 5 steps) to 18 s (726 k-points, 6 steps) on 16 vCPUs (AMD EPYC), summing to 39 s.", "r²SCAN single point with band energies (7 atoms, 405 k-points, bands at 516 k-points): 12 s on 16 vCPUs (AMD EPYC).", "Together these used 17 vCPU-minutes."]}}